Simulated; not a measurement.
{"formula": "Hf2ZrNi4As4", "space_group": "Pm", "property": "plasma frequency and Fermi velocity", "method": {"name": "r²SCAN", "program": "The DFT code and BoltzTraP2 26.3.1", "known_error": "In our tests on 28 metals, its plasma frequencies missed the measured ones by 13% in the median and were mostly too high, most of all in the magnets Fe and FeSn, at 1.7 and 2.6 times the measured."}, "notes": ["BoltzTraP2 interpolated the bands from 819 irreducible k-points. The sums over the Fermi surface are at 300 K, without spin–orbit coupling. The plasma frequency is Drude's, unscreened. All electrons are taken to have one mean free path λ, which isn't calculated. Correlations that make electrons heavier are left out."], "caution": "Some of these results are doubtful; see the notes after them.", "structure": {"cell": {"a": 6.415, "b": 3.8, "c": 7.185, "beta": 89.96}, "sites": [["Hf", "1a", 0, 0, 0], ["Hf", "1b", 0.0497, 0.5, 0.6231], ["Zr", "1a", 0.5085, 0, 0.1362], ["Ni", "1a", 0.382, 0, 0.7559], ["Ni", "1a", 0.9111, 0, 0.3747], ["Ni", "1b", 0.1633, 0.5, 0.2535], ["Ni", "1b", 0.6824, 0.5, 0.8728], ["As", "1a", 0.289, 0, 0.4406], ["As", "1a", 0.753, 0, 0.6832], ["As", "1b", 0.2964, 0.5, 0.935], ["As", "1b", 0.7893, 0.5, 0.2118]], "relaxed_in": "r²SCAN", "starting_structure": "a calculated one from the Open Quantum Materials Database"}, "values": {"plasma_frequency_eV": 1.06, "rms_fermi_velocity_1e5_m_per_s": 2.2, "resistivity_times_mean_free_path_1e-16_ohm_m2": 104, "lowest_plasma_frequency_eV": 0.76, "highest_plasma_frequency_eV": 1.27, "resistivity_times_mean_free_path_along_best_axis_1e-16_ohm_m2": 71.1, "resistivity_times_mean_free_path_along_worst_axis_1e-16_ohm_m2": 188}, "ground_state": {"method": "r²SCAN", "program": "dft", "energy_above_hull_meV_per_atom": 18, "magnetic_order": "none"}, "notes_on_the_results": {"notes": ["The plasma frequency is 1.27 eV along b, 1.09 at 20° from the normal to the ab plane and 0.76 at 20° from a, with a root mean square of 1.06. On their own k-mesh, these sums have 0.14 states per eV and atom at the Fermi level.", "The resistivity times λ is 71.1 × 10⁻¹⁶ Ω m² along b, 104 at 18° from the normal to the ab plane and 188 at 18° from a, with a harmonic mean of 104.", "In this method it has few carriers, whose number rests on a slight overlap of the bands, so these figures are only rough."]}, "run_times": {"this_property": ["r²SCAN single point with band energies, 5 runs (11 atoms, 252 k-points): from 22 s (bands at 124 k-points) to 68 s (bands at 819 k-points) on 16 vCPUs (AMD EPYC), summing to 3.4 min.", "BoltzTraP2, band interpolation and Boltzmann transport, 3 runs (11 atoms, 4 bands): from 3 s (124 irreducible k-points) to 4 s (819 irreducible k-points) on 4 vCPUs (AMD EPYC), summing to 10 s.", "Together these used 55 vCPU-minutes."]}}